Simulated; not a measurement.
{"formula": "AgGaTeSe", "space_group": "Cc", "property": "Bader charges", "method": {"name": "r²SCAN+rVV10, with Bader's analysis of the density", "program": "our DFT code", "known_error": "In our tests on over 100 crystals, our DFT code's and VASP's mean charges of an element differed by 0.01 e in the median, and by about 0.3 e at most, in perchlorates, where our DFT code's match a calculation with all the electrons."}, "notes": ["A Bader charge is not an oxidation state: in a salt it's usually smaller, and in an alloy it also counts how the atoms share the space.", "Our own script averages the atoms' charges, and gives any maximum of the density on a bond between two like atoms of a non-metal or metalloid to those atoms.", "The values leave out spin–orbit coupling.", "The remaining notes are on the crystal's structure and ground state.", "r²SCAN+rVV10 puts Cu's and Ag's filled d levels too high, so such a compound's gap is typically 0.6 to 1.1 eV too narrow, and can close."], "structure": {"cell": {"a": 8.705, "b": 8.712, "c": 7.11, "beta": 126.14}, "sites": [["Ag", "4a", 0, 0.1362, 0], ["Ga", "4a", 0.0219, 0.3845, 0.4986], ["Te", "4a", 0.1508, 0.1346, 0.7493], ["Se", "4a", 0.1265, 0.3905, 0.2487]], "relaxed_in": "r²SCAN+rVV10", "starting_structure": "a calculated one from the Open Quantum Materials Database"}, "values": {"mean_charges_e": {"Ag": 0.24, "Ga": 0.9, "Te": -0.44, "Se": -0.71}, "mean_basin_volumes_Å3": {"Ag": 24.1, "Ga": 16.3, "Te": 37.8, "Se": 30.7}}, "ground_state": {"method": "r²SCAN+rVV10", "program": "our DFT code", "energy_above_hull_meV_per_atom": 12, "magnetic_order": "none"}, "run_times": {"this_property": ["Our DFT code, r²SCAN+rVV10 single point with Bader charges (8 atoms, 180 k-points): 24 s on 4 vCPUs (AMD EPYC)."]}}